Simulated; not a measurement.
{"formula": "FeBe5", "space_group": "F-43m", "property": "plasma frequency and Fermi velocity", "method": {"name": "r²SCAN", "program": "The DFT code and BoltzTraP2 26.3.1", "known_error": "In our tests on 28 metals, its plasma frequencies missed the measured ones by 13% in the median and were mostly too high, most of all in the magnets Fe and FeSn, at 1.7 and 2.6 times the measured."}, "notes": ["BoltzTraP2 interpolated the bands from 278 irreducible k-points. The sums over the Fermi surface are at 300 K, without spin–orbit coupling, averaged over magnetic domains. The plasma frequency is Drude's, unscreened. All electrons are taken to have one mean free path λ, which isn't calculated. Correlations that make electrons heavier are left out.", "These are the figures of the magnetic order that is given, and can change much with that order.", "The remaining notes are on the crystal's structure and ground state.", "A real form can lie above another if it is made at high pressure or temperature. DFT can also misrank two forms, as r²SCAN puts rutile above anatase, and hcp Co above bcc.", "r²SCAN puts the magnetic metals Cr, Fe and Co too low in energy beside many of their compounds, so one that has been made can seem unstable, most of all where that element is among its competing phases.", "r²SCAN can give a metal moments that are too large, or that the real one lacks, and can choose the wrong order."], "caution": "The crystal's structure or ground state is in some doubt; see the notes after the results.", "structure": {"cell": {"a": 5.871}, "sites": [["Fe", "4a", 0, 0, 0], ["Be", "4c", 0.25, 0.25, 0.25], ["Be", "16e", 0.6256, 0.6256, 0.6256]], "relaxed_in": "r²SCAN", "starting_structure": "a calculated one from the Materials Project"}, "values": {"plasma_frequency_eV": 2.34, "rms_fermi_velocity_1e5_m_per_s": 2.41, "resistivity_times_mean_free_path_1e-16_ohm_m2": 23.1}, "ground_state": {"method": "r²SCAN", "program": "dft", "energy_above_hull_meV_per_atom": 77, "magnetic_order": "antiferromagnetic"}, "notes_on_the_results": {"notes": ["On their own k-mesh, these sums have 0.30 states per eV and atom at the Fermi level.", "The remaining notes are on the crystal's structure and ground state.", "Another structure of this formula, one from Alexandria in space group Cmmm, lies 29 meV per atom below the crystal.", "In its magnetic order, a distortion strains the crystal by up to 0.3% and shifts atoms by up to 0.02 Å, which is averaged out in the structure that is given."]}, "run_times": {"this_property": ["r²SCAN single point with band energies, 5 runs (24 atoms, 432 k-points, spin-polarised): from 18 s (bands at 46 k-points) to 83 s (bands at 320 k-points) on 16 vCPUs, summing to 3.4 min.", "BoltzTraP2, band interpolation and Boltzmann transport, 3 runs (24 atoms, 14 bands): from 5 s (46 irreducible k-points) to 6 s (278 irreducible k-points) on 4 vCPUs (AMD EPYC), summing to 16 s.", "Together these used 55 vCPU-minutes."]}}